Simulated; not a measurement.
{"formula": "Li2Fe(AsO4)(CO3)", "space_group": "P2_1/m", "property": "effective masses", "method": {"name": "r²SCAN+U without spin–orbit coupling or phonons, as the bare bands' conductivity masses, averaged over each edge's carriers at 300 K", "program": "The DFT code and BoltzTraP2 26.3.1"}, "notes": ["A carrier's mass is the harmonic mean over directions.", "The distance to the next band is the least at one k-point, among the states within 0.1 eV of the edge.", "The masses are averaged over magnetic domains.", "The moments are held in their order, which a real crystal may have lost at 300 K. Another order, even of nearly the same energy, can halve or double a heavy mass.", "Values are capped at 50 mₑ. A heavier mass is only rough, and the interpolation's noise can make it far too light.", "These masses can depend strongly on the U, and with the same U two codes differed by a quarter in one of our tests. Real carriers in such a crystal may hop as small polarons, which are left out.", "The remaining notes are on the crystal's structure and ground state.", "In our tests on oxides, the gap in r²SCAN with a U missed measured ones by 0.5 eV on average, and was about as often too wide as too narrow.", "r²SCAN+U can choose the wrong magnetic order, or give one to a crystal that really has none."], "caution": "Some of these results are doubtful; see the notes after them.", "values": {"electron_mass_mₑ": 10, "electron_masses_by_direction_mₑ": {"along a": 3.4, "along b": "over 50", "normal to the ab plane": "over 50"}, "electron_density_of_states_mass_mₑ": 14, "effective_density_of_conduction_states_at_300_K_per_cm3": 1.2e+21, "distance_to_the_next_conduction_band_of_its_spin_eV": 0.0, "hole_mass_mₑ": 33, "hole_masses_by_direction_mₑ": {"along a": 11, "normal to the ab plane": "over 50", "along b": "over 50"}, "hole_density_of_states_mass_mₑ": 15, "effective_density_of_valence_states_at_300_K_per_cm3": 1.4e+21, "distance_to_the_next_valence_band_of_its_spin_eV": 0.01}, "structure": {"cell": {"a": 5.061, "b": 6.53, "c": 8.529, "beta": 93.19}, "sites": [["Li", "4f", 0.2074, 0.0138, 0.2946], ["Fe", "2e", 0.7853, 0.25, 0.1561], ["C", "2e", 0.7398, 0.25, 0.4476], ["As", "2e", 0.2773, 0.25, 0.9196], ["O", "2e", 0.1695, 0.25, 0.104], ["O", "2e", 0.5421, 0.25, 0.3421], ["O", "2e", 0.6125, 0.25, 0.9454], ["O", "2e", 0.707, 0.25, 0.5924], ["O", "2e", 0.9722, 0.25, 0.3898], ["O", "4f", 0.1691, 0.0469, 0.8157]], "relaxed_in": "r²SCAN+U (U = 2.5 eV on Fe)", "starting_structure": "a calculated one from the Materials Project"}, "ground_state": {"method": "r²SCAN+U", "program": "dft", "energy_above_hull_meV_per_atom": 41, "magnetic_order": "antiferromagnetic"}, "notes_on_the_results": {"notes": ["Electrons: 3.44 mₑ along a, 2600 along b and 4500 normal to the ab plane, with a harmonic mean of 10.3. Their density-of-states mass, with all bands and valleys, is 13.5 mₑ. At the edge's own wavevector, the next band of its spin lies 0.01 eV higher. Among the states within 0.1 eV of the edge, that vertical distance falls to zero.", "Holes: 11.4 mₑ along a, 340 normal to the ab plane and 580 along b, with a harmonic mean of 32.6. Their density-of-states mass, with all bands and valleys, is 14.6 mₑ. At the edge's own wavevector, the next band of its spin lies 0.05 eV lower. Among the states within 0.1 eV of the edge, that vertical distance falls to about 0.01 eV.", "The magnetic cell is twice as large as the crystal's primitive cell. That folds the bands, so the next band can be the same one, brought from another wavevector."], "on_the_method": {"known_error": "We have no test on magnets or on bands as narrow as its electrons' and holes', whose masses depend strongly on the functional and the U, and whose real carriers often hop as small polarons."}}, "run_times": {"this_property": ["r²SCAN+U single point with band energies, 4 runs (48 atoms, 72 k-points, spin-polarised): from 88 s (bands at 52 k-points) to 5.3 min (bands at 320 k-points) on 16 vCPUs (Intel Xeon), summing to 16 min.", "BoltzTraP2, band interpolation and Boltzmann transport (48 atoms, 20 bands, 296 irreducible k-points): 6 s on 4 vCPUs (AMD EPYC).", "Together these used 4.2 vCPU-hours."]}}